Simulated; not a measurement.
{"formula": "Cs2CeSc2S6", "space_group": "C2/m", "property": "band gap", "method": {"name": "HSE06, without phonons or spin–orbit coupling, but for the values that name the coupling", "program": "dft", "known_error": "In our three tests on gaps that end in an empty f level, HSE06 without spin–orbit coupling lay 0 to 1.1 eV above the measured optical gap."}, "notes": ["Coordinates of k are in the reciprocal axes of the conventional cell.", "The remaining notes are on the crystal's structure and ground state.", "r²SCAN leaves the 4f electron of trivalent Ce at the Fermi level, which can make an insulator a metal. A partly filled 4f shell has several states in r²SCAN, and a calculation can end in one that is up to 0.1 eV per atom above the lowest."], "caution": "The crystal's structure or ground state is in some doubt; see the notes after the results.", "values": {"band_gap_eV": 2.45, "gap_type": "indirect", "valence_top_at": "Γ", "conduction_bottom_at": "zone-boundary point k = (0, 1, 0)", "least_direct_gap_eV": 2.57, "least_direct_gap_at": "Γ", "band_gap_with_spin_orbit_eV": 2.37}, "structure": {"cell": {"a": 6.681, "b": 11.645, "c": 8.432, "beta": 105.25}, "sites": [["Cs", "4g", 0, 0.1658, 0], ["Ce", "2c", 0, 0, 0.5], ["Sc", "4h", 0, 0.3333, 0.5], ["S", "4i", 0.2888, 0, 0.3253], ["S", "8j", 0.23, 0.1728, 0.6737]], "relaxed_in": "r²SCAN+rVV10", "starting_structure": "a calculated one from the Alexandria database"}, "ground_state": {"method": "r²SCAN+rVV10", "program": "dft", "energy_above_hull_meV_per_atom": 10, "band_gap_eV": 1.41, "magnetic_order": "none"}, "notes_on_the_results": {"notes": ["The gap with spin–orbit coupling is HSE06's, less the 0.08 eV that the coupling takes from the gap in r²SCAN on this structure.", "The remaining notes are on the crystal's structure and ground state.", "Its Ce comes out tetravalent, with no moment, which is doubtful in a compound without N, O, F or Cl: in our tests Ce was trivalent in all 30 such compounds that had a gap and a measured structure, though most of their formulas ask for that. So the real crystal, if it exists, may have moments on Ce, and then a narrower gap or none, whatever the method's usual error."]}, "run_times": {"this_property": ["HSE06 single point with band energies (11 atoms, 48 k-points, bands at 5 k-points): 3.8 min on 16 vCPUs (Intel Xeon).", "r²SCAN single point, 2 runs (11 atoms): 10 s (30 k-points) and 12 s (120 k-points) on 4 vCPUs.", "r²SCAN single point with band energies (11 atoms, 30 k-points, bands at 76 k-points): 6 s on 16 vCPUs (AMD EPYC).", "r²SCAN single point with band energies (11 atoms, 30 k-points, bands at 52 k-points): 9 s on 4 vCPUs (AMD EPYC).", "r²SCAN+SOC single point with band energies (11 atoms, 30 k-points, with a search for the band edges over many further k-points): 15 s on 16 vCPUs (Intel Xeon).", "Together these used 68 vCPU-minutes.", "Of these, the runs added for a study of the band edges with spin–orbit coupling (methods run: r²SCAN, r²SCAN+SOC) used 7.7 vCPU-minutes.", "A calculation may also rest on runs that weren't added for it."]}}